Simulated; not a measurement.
{"formula": "Y3CrAl3Ge2", "space_group": "P-62m", "property": "magnetic ground state among collinear orders", "method": {"name": "r²SCAN", "program": "dft", "known_error": "On metals of V to Ni other than oxides and halides in our tests, it told rightly whether a magnet has a net moment or is an antiferromagnet in 82 of 96, made strong magnets' net moments 14% too large on average, and gave moments to 13 of 22 that have no magnetic order. Its competing phases and elements may have used any of our builds. Put on one zero, their energies agreed within 0.13 meV per atom in nine of ten, but about one magnetic run in fifty ended in another state."}, "notes": ["The moments are spins alone, and a site's is that within a sphere whose radius is about 0.4 of its atom's shortest bond.", "Plain r²SCAN's moments in the antiferromagnetic metals that we tested were about right where the measured ones are large, but 1 to 2 μB too high where those are about 2 μB or less. Plain r²SCAN also gives moments, small or large, to many metals that have no magnetic order."], "caution": "Some of these results are doubtful; see the notes after them.", "structure": {"cell": {"a": 6.982, "c": 4.267}, "sites": [["Y", "3f", 0.4133, 0, 0], ["Cr", "1a", 0, 0, 0], ["Al", "3g", 0.764, 0, 0.5], ["Ge", "2d", "1/3", "2/3", 0.5]], "relaxed_in": "r²SCAN", "starting_structure": "a calculated one from the Alexandria database"}, "values": {"magnetic_order": "antiferromagnetic", "kind_of_order_is_decided_in_this_method": true, "net_moment_μB_per_formula_unit": 0.0, "site_moments_μB": {"Cr": [3.03, -3.03], "Al": [0.05, -0.05, 0.0]}, "list_of_orders": [{"order": "spins opposed in none of the Cr–Cr pairs at 4.27 Å and 2/3 at 6.97 Å", "energy_meV_per_magnetic_atom": -7.7}, {"order": "the ground state's order (spins opposed in half of the Cr–Cr pairs at 4.27 Å and none at 6.97 Å)", "energy_meV_per_magnetic_atom": -6.8}, {"order": "parallel spins", "energy_meV_per_magnetic_atom": 0}, {"order": "spins opposed in all of the Cr–Cr pairs at 4.27 Å and none at 6.97 Å", "energy_meV_per_magnetic_atom": 16.8}]}, "ground_state": {"method": "r²SCAN", "program": "dft", "energy_above_hull_meV_per_atom": 0}, "notes_on_the_results": {"notes": ["By their coarse meshes of k-points, the list's energies can be several meV off.", "Spins are opposed in half of the Cr–Cr pairs at 4.27 Å. The spins form (001) layers 4.3 Å apart, two up and two down.", "This is the lowest state found from five collinear starts. The list's distances and energies, per Cr, are from rougher runs with fewer k-points, on the structure relaxed from parallel spins. With the two compared states relaxed and with the full k-points, this state lies 24 meV per Cr below parallel spins. The order that is lowest in the list ends 17.0 meV per Cr above this one. The list leaves out further states, from +51 up.", "By our own fit to the orders' energies, the couplings compete. So a non-collinear order, which this search leaves out, may be lower.", "In its magnetic order, a distortion shifts atoms by up to 0.04 Å, which is averaged out in the structure that is given."]}}